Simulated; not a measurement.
{"material": "In₀.₂₅Al₀.₆₈₇₅Ga₀.₀₆₂₅N/Al₀.₁₂₅Ga₀.₈₇₅N on GaN(0001)", "family": "junctions of wurtzite nitrides and oxides", "design": {"substrate": "GaN", "face": "0001", "first": "In0.25Al0.6875Ga0.0625N", "second": "Al0.125Ga0.875N"}, "junction": "In₀.₂₅Al₀.₆₈₇₅Ga₀.₀₆₂₅N/Al₀.₁₂₅Ga₀.₈₇₅N on GaN(0001)", "substrate": "GaN", "face": "0001", "method": "VASP 6.6.1, with our DFT code for larger cells. Each layer is strained to the substrate's lattice and relaxed in r²SCAN+rVV10. Its band edges are HSE06's, plus the shift that spin–orbit coupling gives the valence edge in r²SCAN. A superlattice of the two, relaxed in r²SCAN, lines them up. An alloy's conduction edge is the centre of its lowest unfolded valley. For the first layer, our DFT code then relaxed the small cell and several random ones of 256 atoms in r²SCAN+rVV10, under the same strain, and calculated their levels in HSE06. The random cells' mean edges take the place of the small cell's. They are lined up with that cell by the mean potential at their atoms. The two programs' energies are matched at the small cell's highest filled and lowest empty levels, and our DFT code's unfolded weights are scaled to match VASP's in the small cell. The superlattice, the spin–orbit shift and the structures that are shown are the small cell's.", "check_against_measurements": {"summary": "Against ten measured wurtzite junctions, all with GaN or ZnO as one side, changes in the barrier for holes were worse than predicting none. That comes from ScAlN on GaN, which missed a second-hand value (Jin et al., 2020, as quoted by Lonergan et al., 2026) by 0.79 eV. Our DFT code gives the same barrier within 0.01, and the cause is unchecked. Scandium was left out of these rules after that was seen. The other nine missed by 0.07 on average, where their measured barriers average only 0.11 and none is over 0.25, so they miss the bar too. Of four barriers for electrons, two came out at about half the measured value, and one at over twice it. Larger barriers are unchecked, and the gaps weren't scored.", "properties": {"barrier for electrons": {"bar": "missed, with only four measured junctions against the six needed, which were 0.18 eV off on barriers that average 0.33", "least_change_taken_as_resolved": "0.35 eV"}, "barrier for holes": {"bar": "missed, with an error in a change of 0.25 eV, or 0.09 without one junction with scandium, where predicting no change has 0.17 and the bar is half of that", "least_change_taken_as_resolved": "0.35 eV"}}, "failed": {"barrier for holes, counting one junction with scandium, which was then left out of the family": "an error in a change of 0.25 eV, against a bar of 0.09 and 0.17 for predicting no change"}}, "limits": "The atoms are at rest and the interfaces abrupt. Each layer is taken as coherent and uniform, whether or not it could be grown so. This method's gaps are mostly too small, by up to about 0.3 eV in cubic III–V compounds, 0.5 in cubic II–VI ones and 0.9 in ZnO, so it can close a narrow gap that is really open. On this polar face the layers' polarisation gives them fields. The barriers are the steps at the interfaces, without those. In the first layer, the small cell lines indium up in a chain, which tends to lift and split its top valence levels. That is why the edges are from larger cells. The splitting and the structures that are shown, the superlattice's too, have the chain, and aren't the random alloy's. The random cells' standard errors are only from the scatter between them, and their edges aren't known to have converged with their size. In the first layer, the highest level of some random cells is a tail state with little of Γ's weight, and their band itself lies lower. The alloy of the second layer has only its small cell. An alloy's small cell can split its top valence bands without any strain, which lifts its valence edge. The small cell also mixes the valleys, so the conduction edge can lie 0.3 eV or more above the cell's lowest level, and is then uncertain by about 0.1. The line-up is the mean over two cuts of the alloy's cell, of which the first is shown. The check against measurements was made without the larger cells, so it doesn't test that step.", "definition": "A barrier is the step in energy that a carrier meets in passing from the first layer into the second, as the mean of the superlattice's two interfaces. For electrons it is the second layer's conduction edge less the first's, and for holes the first layer's valence edge less the second's.", "barriers_eV": {"HSE06": {"electrons": 0.189, "holes": -0.178}, "HSE06 with spin–orbit coupling": {"electrons": 0.189, "holes": -0.18}}, "alignment_as_calculated": "of type II, with electrons in the first layer and holes in the second, whose edges lie 3.28 eV apart, though its smaller barrier is near enough to zero for the method's error to change the type", "fields_along_0001_in_the_superlattices_layers_MV_per_cm": [-0.6, -0.5], "first_layer": {"material": "In0.25Al0.6875Ga0.0625N", "cell": "one special quasirandom structure of 32 atoms, and 12 random cells of 256 for its edges", "unstrained_a_by_Vegards_law_A": 3.217, "mean_strain_in_plane_percent": -1.09, "strain_along_growth_axis_percent": 1.03, "mean_tensile_stress_in_plane_GPa": -3.9, "mean_bond_lengths_A": {"Al–N": 1.904, "Ga–N": 1.959, "In–N": 2.099}, "band_gap_eV": {"HSE06": 3.456, "HSE06 with spin–orbit coupling": 3.457}, "standard_errors_of_the_random_cells_mean_eV": {"valence_edge": 0.021, "conduction_edge": 0.006, "gap": 0.026}, "small_cells_HSE06_valleys_above_its_own_conduction_edge_eV": {"Γ": [0.0], "U": [1.88, 1.84, 1.85], "K": [2.31], "M": [2.73, 2.69, 2.66]}, "small_cells_r2SCAN_splitting_of_top_two_valence_bands_by_strain_and_its_low_symmetry_eV": 0.135, "small_cells_own_highest_level_above_the_valence_edge_eV": 0.034, "structure_before_relaxing": {"cell_A": [[6.364, 0.0, 0.0], [-3.182, 5.511, 0.0], [0.0, 0.0, 10.406]], "symbols": ["In", "N", "Al", "N", "Al", "N", "Al", "N", "In", "N", "Al", "N", "Al", "N", "Al", "N", "Al", "N", "Al", "N", "In", "N", "Ga", "N", "Al", "N", "Al", "N", "Al", "N", "In", "N"], "positions_A": [[0.0, 1.837, 1.301], [0.0, 1.837, 3.252], [1.591, 0.919, 3.902], [1.591, 0.919, 0.65], [0.0, 1.837, 6.504], [0.0, 1.837, 8.455], [1.591, 0.919, 9.105], [1.591, 0.919, 5.853], [-1.591, 4.593, 1.301], [-1.591, 4.593, 3.252], [0.0, 3.674, 3.902], [0.0, 3.674, 0.65], [-1.591, 4.593, 6.504], [-1.591, 4.593, 8.455], [0.0, 3.674, 9.105], [0.0, 3.674, 5.853], [3.182, 1.837, 1.301], [3.182, 1.837, 3.252], [4.773, 0.919, 3.902], [4.773, 0.919, 0.65], [3.182, 1.837, 6.504], [3.182, 1.837, 8.455], [4.773, 0.919, 9.105], [4.773, 0.919, 5.853], [1.591, 4.593, 1.301], [1.591, 4.593, 3.252], [3.182, 3.674, 3.902], [3.182, 3.674, 0.65], [1.591, 4.593, 6.504], [1.591, 4.593, 8.455], [3.182, 3.674, 9.105], [3.182, 3.674, 5.853]]}, "structure_after_relaxing": {"cell_A": [[6.364, 0.0, 0.0], [-3.182, 5.511, 0.0], [0.0, 0.0, 10.444]], "symbols": ["In", "N", "Al", "N", "Al", "N", "Al", "N", "In", "N", "Al", "N", "Al", "N", "Al", "N", "Al", "N", "Al", "N", "In", "N", "Ga", "N", "Al", "N", "Al", "N", "Al", "N", "In", "N"], "positions_A": [[0.018, 1.863, 1.312], [-0.001, 1.849, 3.448], [1.572, 0.913, 3.983], [1.722, 0.984, 0.512], [-0.006, 1.818, 6.498], [0.025, 1.846, 8.449], [1.599, 0.91, 9.08], [1.465, 0.86, 5.846], [-1.527, 4.6, 1.369], [-1.579, 4.586, 3.492], [0.005, 3.67, 4.014], [0.157, 3.763, 0.444], [-1.599, 4.607, 6.465], [-1.489, 4.663, 8.38], [0.014, 3.7, 9.003], [0.002, 3.666, 5.912], [3.169, 1.804, 1.345], [3.164, 1.812, 3.312], [4.773, 0.896, 3.917], [4.66, 0.837, 0.687], [3.196, 1.836, 6.493], [3.165, 1.73, 8.575], [4.768, 0.89, 9.142], [4.9, 0.845, 5.793], [1.564, 4.587, 1.347], [1.549, 4.582, 3.282], [3.154, 3.68, 3.909], [3.066, 3.603, 0.871], [1.59, 4.61, 6.458], [1.485, 4.642, 8.333], [3.164, 3.711, 9.187], [3.168, 3.819, 5.807]]}}, "second_layer": {"material": "Al0.125Ga0.875N", "cell": "one special quasirandom structure of 32 atoms", "unstrained_a_by_Vegards_law_A": 3.172, "mean_strain_in_plane_percent": 0.32, "strain_along_growth_axis_percent": -0.09, "mean_tensile_stress_in_plane_GPa": 1.6, "mean_bond_lengths_A": {"Al–N": 1.899, "Ga–N": 1.949}, "band_gap_eV": {"HSE06": 3.467, "HSE06 with spin–orbit coupling": 3.466}, "HSE06_valleys_above_conduction_edge_eV": {"Γ": [0.0], "U": [2.03, 2.03, 2.03], "K": [2.87], "M": [2.89, 2.9, 2.89]}, "r2SCAN_splitting_of_top_two_valence_bands_by_strain_and_the_cells_low_symmetry_eV": 0.006, "structure_before_relaxing": {"cell_A": [[6.364, 0.0, 0.0], [-3.182, 5.511, 0.0], [0.0, 0.0, 10.291]], "symbols": ["Al", "N", "Ga", "N", "Ga", "N", "Ga", "N", "Ga", "N", "Al", "N", "Ga", "N", "Ga", "N", "Ga", "N", "Ga", "N", "Ga", "N", "Ga", "N", "Ga", "N", "Ga", "N", "Ga", "N", "Ga", "N"], "positions_A": [[0.0, 1.837, 1.286], [0.0, 1.837, 3.216], [1.591, 0.919, 3.859], [1.591, 0.919, 0.643], [0.0, 1.837, 6.432], [0.0, 1.837, 8.361], [1.591, 0.919, 9.004], [1.591, 0.919, 5.788], [-1.591, 4.593, 1.286], [-1.591, 4.593, 3.216], [0.0, 3.674, 3.859], [0.0, 3.674, 0.643], [-1.591, 4.593, 6.432], [-1.591, 4.593, 8.361], [0.0, 3.674, 9.004], [0.0, 3.674, 5.788], [3.182, 1.837, 1.286], [3.182, 1.837, 3.216], [4.773, 0.919, 3.859], [4.773, 0.919, 0.643], [3.182, 1.837, 6.432], [3.182, 1.837, 8.361], [4.773, 0.919, 9.004], [4.773, 0.919, 5.788], [1.591, 4.593, 1.286], [1.591, 4.593, 3.216], [3.182, 3.674, 3.859], [3.182, 3.674, 0.643], [1.591, 4.593, 6.432], [1.591, 4.593, 8.361], [3.182, 3.674, 9.004], [3.182, 3.674, 5.788]]}, "structure_after_relaxing": {"cell_A": [[6.364, 0.0, 0.0], [-3.182, 5.511, 0.0], [0.0, 0.0, 10.3]], "symbols": ["Al", "N", "Ga", "N", "Ga", "N", "Ga", "N", "Ga", "N", "Al", "N", "Ga", "N", "Ga", "N", "Ga", "N", "Ga", "N", "Ga", "N", "Ga", "N", "Ga", "N", "Ga", "N", "Ga", "N", "Ga", "N"], "positions_A": [[0.0, 1.84, 1.289], [-0.0, 1.879, 3.19], [1.584, 0.922, 3.846], [1.553, 0.937, 0.676], [0.0, 1.844, 6.422], [-0.0, 1.839, 8.37], [1.587, 0.919, 9.016], [1.589, 0.919, 5.796], [-1.587, 4.592, 1.289], [-1.556, 4.574, 3.244], [-0.0, 3.668, 3.84], [0.0, 3.633, 0.67], [-1.582, 4.589, 6.421], [-1.586, 4.593, 8.376], [-0.0, 3.671, 9.018], [-0.0, 3.671, 5.739], [3.182, 1.836, 1.28], [3.182, 1.838, 3.225], [4.78, 0.922, 3.846], [4.811, 0.937, 0.676], [3.182, 1.835, 6.431], [3.182, 1.834, 8.385], [4.777, 0.919, 9.016], [4.775, 0.919, 5.796], [1.587, 4.592, 1.289], [1.556, 4.574, 3.244], [3.182, 3.676, 3.855], [3.182, 3.677, 0.654], [1.582, 4.589, 6.421], [1.586, 4.593, 8.376], [3.182, 3.676, 9.005], [3.182, 3.674, 5.805]]}}, "superlattice_before_relaxing": {"cell_A": [[6.364, 0.0, 0.0], [-3.182, 5.511, 0.0], [0.0, 0.0, 31.117]], "symbols": ["In", "N", "Al", "N", "Al", "N", "Al", "N", "In", "N", "Al", "N", "Al", "N", "Al", "N", "Al", "N", "Al", "N", "In", "N", "Ga", "N", "Al", "N", "Al", "N", "Al", "N", "In", "N", "In", "N", "Al", "N", "In", "N", "Al", "N", "Al", "N", "Al", "N", "Al", "N", "Al", "N", "Al", "N", "Ga", "N", "Ga", "N", "Ga", "N", "Ga", "N", "Al", "N", "Ga", "N", "Ga", "N", "Ga", "N", "Ga", "N", "Ga", "N", "Ga", "N", "Ga", "N", "Ga", "N", "Ga", "N", "Ga", "N", "Al", "N", "Ga", "N", "Ga", "N", "Al", "N", "Ga", "N", "Ga", "N", "Ga", "N", "Ga", "N"], "positions_A": [[0.018, 1.863, 1.312], [-0.001, 1.849, 3.448], [1.572, 0.913, 3.983], [1.722, 0.984, 0.512], [-0.006, 1.818, 6.498], [0.025, 1.846, 8.449], [1.599, 0.91, 9.08], [1.465, 0.86, 5.846], [-1.527, 4.6, 1.369], [-1.579, 4.586, 3.492], [0.005, 3.67, 4.014], [0.157, 3.763, 0.444], [-1.599, 4.607, 6.465], [-1.489, 4.663, 8.38], [0.014, 3.7, 9.003], [0.002, 3.666, 5.912], [3.169, 1.804, 1.345], [3.164, 1.812, 3.312], [4.773, 0.896, 3.917], [4.66, 0.837, 0.687], [3.196, 1.836, 6.493], [3.165, 1.73, 8.575], [4.768, 0.89, 9.142], [4.9, 0.845, 5.793], [1.564, 4.587, 1.347], [1.549, 4.582, 3.282], [3.154, 3.68, 3.909], [3.066, 3.603, 0.871], [1.59, 4.61, 6.458], [1.485, 4.642, 8.333], [3.164, 3.711, 9.187], [3.168, 3.819, 5.807], [0.018, 1.863, 11.756], [-0.001, 1.849, 13.893], [1.572, 0.913, 14.428], [1.722, 0.984, 10.956], [-1.527, 4.6, 11.813], [-1.579, 4.586, 13.936], [0.005, 3.67, 14.459], [0.157, 3.763, 10.888], [3.169, 1.804, 11.79], [3.164, 1.812, 13.756], [4.773, 0.896, 14.362], [4.66, 0.837, 11.132], [1.564, 4.587, 11.791], [1.549, 4.582, 13.726], [3.154, 3.68, 14.354], [3.066, 3.603, 11.315], [0.0, 1.84, 16.956], [0.0, 1.879, 18.856], [1.584, 0.922, 19.512], [1.553, 0.937, 16.342], [0.0, 1.844, 22.089], [0.0, 1.839, 24.036], [1.587, 0.919, 24.682], [1.589, 0.919, 21.463], [-1.587, 4.592, 16.956], [-1.556, 4.574, 18.911], [0.0, 3.668, 19.507], [0.0, 3.633, 16.336], [-1.582, 4.589, 22.087], [-1.586, 4.593, 24.043], [0.0, 3.671, 24.684], [0.0, 3.671, 21.405], [3.182, 1.836, 16.946], [3.182, 1.838, 18.892], [4.78, 0.922, 19.512], [4.811, 0.937, 16.342], [3.182, 1.835, 22.097], [3.182, 1.834, 24.052], [4.777, 0.919, 24.682], [4.775, 0.919, 21.463], [1.587, 4.592, 16.956], [1.556, 4.574, 18.911], [3.182, 3.676, 19.522], [3.182, 3.677, 16.321], [1.582, 4.589, 22.087], [1.586, 4.593, 24.043], [3.182, 3.676, 24.672], [3.182, 3.674, 21.471], [0.0, 1.84, 27.256], [0.0, 1.879, 29.157], [1.584, 0.922, 29.813], [1.553, 0.937, 26.642], [-1.587, 4.592, 27.256], [-1.556, 4.574, 29.211], [0.0, 3.668, 29.807], [0.0, 3.633, 26.637], [3.182, 1.836, 27.247], [3.182, 1.838, 29.192], [4.78, 0.922, 29.813], [4.811, 0.937, 26.642], [1.587, 4.592, 27.256], [1.556, 4.574, 29.211], [3.182, 3.676, 29.822], [3.182, 3.677, 26.621]]}, "superlattice_after_relaxing": {"cell_A": [[6.364, 0.0, 0.0], [-3.182, 5.511, 0.0], [0.0, 0.0, 31.117]], "symbols": ["In", "N", "Al", "N", "Al", "N", "Al", "N", "In", "N", "Al", "N", "Al", "N", "Al", "N", "Al", "N", "Al", "N", "In", "N", "Ga", "N", "Al", "N", "Al", "N", "Al", "N", "In", "N", "In", "N", "Al", "N", "In", "N", "Al", "N", "Al", "N", "Al", "N", "Al", "N", "Al", "N", "Al", "N", "Ga", "N", "Ga", "N", "Ga", "N", "Ga", "N", "Al", "N", "Ga", "N", "Ga", "N", "Ga", "N", "Ga", "N", "Ga", "N", "Ga", "N", "Ga", "N", "Ga", "N", "Ga", "N", "Ga", "N", "Al", "N", "Ga", "N", "Ga", "N", "Al", "N", "Ga", "N", "Ga", "N", "Ga", "N", "Ga", "N"], "positions_A": [[0.022, 1.868, 1.349], [0.021, 1.865, 3.475], [1.599, 0.931, 3.983], [1.748, 1.013, 0.597], [0.01, 1.831, 6.494], [0.032, 1.853, 8.453], [1.602, 0.914, 9.087], [1.485, 0.87, 5.849], [-1.552, 4.6, 1.351], [-1.561, 4.603, 3.486], [0.031, 3.692, 4.007], [0.161, 3.767, 0.52], [-1.579, 4.619, 6.474], [-1.479, 4.668, 8.391], [0.02, 3.702, 9.02], [0.02, 3.682, 5.911], [3.196, 1.848, 1.351], [3.194, 1.849, 3.318], [4.797, 0.913, 3.923], [4.664, 0.861, 0.698], [3.212, 1.848, 6.504], [3.17, 1.735, 8.588], [4.775, 0.894, 9.148], [4.913, 0.853, 5.801], [1.595, 4.598, 1.321], [1.593, 4.598, 3.271], [3.182, 3.704, 3.935], [3.076, 3.612, 0.708], [1.603, 4.62, 6.47], [1.489, 4.644, 8.346], [3.172, 3.717, 9.195], [3.186, 3.834, 5.827], [0.013, 1.853, 11.782], [-0.016, 1.825, 13.926], [1.579, 0.91, 14.451], [1.714, 0.98, 10.964], [-1.535, 4.601, 11.834], [-1.6, 4.579, 13.962], [-0.008, 3.66, 14.457], [0.15, 3.756, 10.913], [3.165, 1.798, 11.787], [3.151, 1.794, 13.741], [4.737, 0.892, 14.392], [4.659, 0.832, 11.138], [1.561, 4.585, 11.805], [1.541, 4.575, 13.747], [3.138, 3.643, 14.359], [3.062, 3.601, 11.325], [-0.025, 1.821, 16.931], [-0.021, 1.863, 18.837], [1.566, 0.908, 19.493], [1.54, 0.928, 16.332], [-0.009, 1.836, 22.079], [-0.002, 1.837, 24.031], [1.582, 0.915, 24.685], [1.578, 0.91, 21.448], [-1.618, 4.571, 16.927], [-1.577, 4.558, 18.889], [-0.019, 3.654, 19.486], [-0.012, 3.62, 16.331], [-1.591, 4.582, 22.078], [-1.587, 4.591, 24.036], [-0.004, 3.667, 24.687], [-0.012, 3.662, 21.389], [3.163, 1.824, 16.939], [3.168, 1.827, 18.881], [4.764, 0.909, 19.504], [4.78, 0.916, 16.294], [3.169, 1.825, 22.09], [3.176, 1.828, 24.047], [4.776, 0.917, 24.675], [4.763, 0.91, 21.455], [1.571, 4.577, 16.95], [1.542, 4.561, 18.902], [3.168, 3.664, 19.515], [3.146, 3.652, 16.261], [1.569, 4.58, 22.078], [1.58, 4.588, 24.037], [3.18, 3.674, 24.66], [3.171, 3.665, 21.465], [-0.001, 1.839, 27.267], [-0.001, 1.877, 29.178], [1.614, 0.938, 29.796], [1.555, 0.938, 26.651], [-1.591, 4.59, 27.269], [-1.559, 4.573, 29.236], [0.03, 3.686, 29.785], [0.002, 3.633, 26.647], [3.192, 1.842, 27.233], [3.202, 1.851, 29.172], [4.767, 0.916, 29.838], [4.818, 0.941, 26.632], [1.599, 4.598, 27.243], [1.578, 4.586, 29.189], [3.17, 3.67, 29.85], [3.188, 3.68, 26.608]]}, "run_times": ["r²SCAN+rVV10 relaxation of the 32-atom cell in our DFT code (32 atoms): 26 s on 16 vCPUs (Intel Xeon).", "HSE06 levels of the 32-atom cell in our DFT code (32 atoms): 26 s on 16 vCPUs (Intel Xeon).", "r²SCAN+rVV10 relaxation of a random cell of 256 atoms in our DFT code, 12 runs (256 atoms): 116 to 851 s each on 32 vCPUs (AMD EPYC, Intel Xeon).", "HSE06 levels of a random cell of 256 atoms in our DFT code, 6 runs (256 atoms): 83 to 185 s each on 32 vCPUs (AMD EPYC, Intel Xeon).", "HSE06 levels of a random cell of 256 atoms in our DFT code, 6 runs (256 atoms): 15 to 18 s each on one H100."]}